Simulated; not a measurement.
{"formula": "Fe2Pd3Pt", "space_group": "Cmcm", "property": "electric field gradients and quadrupole couplings", "method": {"name": "r²SCAN", "program": "our DFT code", "known_error": "These runs use our DFT code's usual PAW data, as the ground state did."}, "notes": ["The gradients are for atoms at rest. Vzz is the tensor's principal value of largest size. A coupling is the size of eQVzz/h, for the isotope's tabulated quadrupole moment Q (Stone, IAEA, INDC(NDS)-0833, 2021). A site's number counts its element's sites in the structure's order.", "Spin–orbit coupling is left out, which can move the gradients at and beside Pt. In our tests it moved some heavy elements' by next to nothing, and Bi's in Bi₂Se₃ by over half.", "We haven't compared a gradient at Pt with measurement, so the known error doesn't cover it.", "The gradients are those of the magnetic state, whose order, uneven filling of the orbitals or slight distortion can give a site a gradient or an asymmetry that the structure's symmetry forbids. Where it makes a site's atoms differ, the largest is given. An NQR line leaves out the hyperfine field of that order, which would split it.", "The remaining notes are on the crystal's structure and ground state.", "r²SCAN puts the magnetic metals Cr, Fe and Co too low in energy beside many of their compounds, so one that has been made can seem unstable, most of all where that element is among its competing phases.", "r²SCAN can give a metal moments that are too large, or that the real one lacks, and can choose the wrong order."], "caution": "Some of these results are doubtful; see the notes after them.", "values": {"sites": {"Fe1": {"Vzz_1e21_V_per_m2": -1.64, "asymmetry": 0.32}, "Fe2": {"Vzz_1e21_V_per_m2": -0.85, "asymmetry": 0.65}, "Pd1": {"Vzz_1e21_V_per_m2": 3.22, "asymmetry": 0.32, "isotope": "105Pd", "quadrupole_coupling_size_MHz": 51.4, "highest_NQR_line_MHz": 15.1}, "Pd2": {"Vzz_1e21_V_per_m2": 3.87, "asymmetry": 0.77, "isotope": "105Pd", "quadrupole_coupling_size_MHz": 61.8, "highest_NQR_line_MHz": 17.0}, "Pt": {"Vzz_1e21_V_per_m2": 2.05, "asymmetry": 0.28, "Vzz_axis": "along b"}}}, "structure": {"cell": {"a": 2.794, "b": 13.726, "c": 8.926}, "sites": [["Fe", "4a", 0, 0, 0], ["Fe", "4c", 0, 0.2062, 0.25], ["Pd", "4c", 0, 0.8657, 0.25], ["Pd", "8f", 0, 0.3362, 0.5088], ["Pt", "4c", 0, 0.5411, 0.25]], "relaxed_in": "r²SCAN", "starting_structure": "a calculated one from the Alexandria database"}, "ground_state": {"method": "r²SCAN", "program": "our DFT code", "energy_above_hull_meV_per_atom": 16, "magnetic_order": "ferromagnetic"}, "notes_on_the_results": {"notes": ["At Pt, a coarser mesh of k-points changes the gradient by 22%.", "By Löwdin's projections in our DFT code, Pt's d orbitals hold 9.09 electrons, and dxy + dx²−y² − (dxz + dyz)/2 − dz² is −0.03, with z along the axis of Vzz. These counts move charge from anions to cations, so they compare only between sites with like neighbours, and to about 0.03 electron. A positive imbalance makes Vzz more positive, but uneven p orbitals, which aren't counted, often outweigh it.", "The gradient at Pd1, Pd2 and Pt is what is left of large parts that cancel. In our repeats of gradients over 0.3 × 10²¹ V/m² that passed our other checks, our DFT code's and VASP's sizes differed by over a quarter at 3 of 36 sites of Pd.", "At Fe1, Fe2, Pd1 and Pd2, a coarser mesh of k-points may change the gradient by up to a quarter, or by 0.04 × 10²¹ V/m² where it is small.", "The remaining notes are on the crystal's structure and ground state.", "The search of magnetic orders also led to another form, with space group Cmc2_1 and 14.27 Å³ per atom, which is 20 meV per atom lower, and which the energy above the hull doesn't count."]}, "run_times": {"this_property": ["Our DFT code, r²SCAN single point with electric field gradients (12 atoms, 1,152 k-points, spin-polarised): 2.2 min on 16 vCPUs (Intel Xeon).", "Our DFT code, r²SCAN single point with electric field gradients on a coarser k-mesh as a check (12 atoms, 540 k-points, spin-polarised): 38 s on 16 vCPUs (Intel Xeon).", "Our DFT code, r²SCAN single point (12 atoms, 540 k-points, spin-polarised): 60 s on 16 vCPUs (AMD EPYC).", "Together these used 61 vCPU-minutes."]}}